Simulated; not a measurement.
{"formula": "LaMg2Pd4Zn", "space_group": "R-3m", "property": "orbital make-up of the electronic states", "method": {"name": "r²SCAN, with Löwdin's projections of the states", "program": "our DFT code", "known_error": "In our tests on 61 crystals, our DFT code and VASP agreed within 0.05 eV on a centre and 1 point on a share nine times in ten, but another choice of orbitals often changes a share by 10 to 60% of itself, and typically moves a centre by 0.1 eV, or by 0.3 for an early metal's d and 0.7 for a metal's p."}, "notes": ["Our DFT code projects the states on free atoms' orbitals, made orthogonal by Löwdin's method, and our own script averages over energy, so counts and shares are approximate.", "A shell's centre is the mean energy of the middle 80% of its filled states, over all its element's atoms, and its marks are the means around their 10% and 90% points. Its count includes its share of the bonds, so a formally empty shell has one too.", "In our tests against measurement (in arXiv:1505.05245 and arXiv:2007.11150), r²SCAN put the d states of Zn and Cd 1.6 to 3.2 eV too high.", "Energies are from the Fermi level, and states are counted down to −12 eV, or −17 for La 5d and Zn 3d. A shell may have gaps between its marks, so its centre is a mean and needn't be a level. Weight in a distant band can pull a mark far out, and the centre too.", "Densities of states are of both spins, and are converged to about 5%, except beside narrow peaks and in dips. Those at the Fermi level are averaged over about 0.1 eV, so beside a steep edge they take in its tail.", "The d shell of La is wide enough to take in part of the neighbours' states, so its weight in the filled states and at the Fermi level can be too high.", "The f shell of La is empty in the free atom, so its count is mixed in from other states, and its weight in the filled states and at the Fermi level depends much on the projection."], "caution": "Some of these results are doubtful; see the notes after them.", "structure": {"cell": {"a": 4.384, "c": 26.432}, "sites": [["La", "3a", 0, 0, 0], ["Mg", "6c", 0, 0, 0.2339], ["Pd", "6c", 0, 0, 0.1321], ["Pd", "6c", 0, 0, 0.4028], ["Zn", "3b", 0, 0, 0.5]], "relaxed_in": "r²SCAN", "starting_structure": "a calculated one from the Alexandria database"}, "values": {"filled_shells": {"La 5d": {"electrons_per_atom": 2.1, "centre_eV": -2.0, "lower_mark_eV": -4.3, "upper_mark_eV": -0.2}, "La 4f": {"electrons_per_atom": 0.2, "centre_eV": -1.93, "lower_mark_eV": -3.8, "upper_mark_eV": -0.2}, "Pd 4d": {"electrons_per_atom": 9.5, "centre_eV": -3.17, "lower_mark_eV": -4.4, "upper_mark_eV": -2.1}, "Zn 3d": {"electrons_per_atom": 10.0, "centre_eV": -7.4, "lower_mark_eV": -7.5, "upper_mark_eV": -6.9}}, "states_at_the_fermi_level_per_eV_per_atom": 0.53, "mean_states_per_eV_per_atom_in_ranges_from_the_fermi_level": {"−1.5 to 0 eV": 0.34, "−0.3 to 0 eV": 0.46, "0 to 0.3 eV": 0.49, "0 to 1.5 eV": 0.48}, "shares_at_the_fermi_level_percent": {"La 5d": 28, "Pd 4d": 16, "La 4f": 3, "the rest": 53}, "states_at_the_fermi_level_per_eV_per_atom_of_its_element": {"La 5d": 1.18, "La 4f": 0.12, "Pd 4d": 0.17, "Zn 3d": 0.008}}, "ground_state": {"method": "r²SCAN", "program": "our DFT code", "energy_above_hull_meV_per_atom": 92, "magnetic_order": "none"}, "notes_on_the_results": {"notes": ["Within 1.5 eV of the Fermi level the density of states, per eV and atom and averaged over about 0.1 eV, is highest (0.56) at +1.05 eV. Within 1.5 eV of the Fermi level it is lowest (0.19) at −1.20 eV.", "The rest of the states lies in shells that aren't named, such as most elements' outer s, or in no orbital, as between the atoms. At the Fermi level it is so large that the named shells are a poor description. Most metals' empty p shells aren't projected on, so their neighbours' counts and shares take in part of that weight."]}, "run_times": {"this_property": ["Our DFT code, r²SCAN single point with density of states (8 atoms, 10×10×10 k-mesh, 18×18×18 k-mesh for the density of states): 93 s on 16 vCPUs (Intel Xeon)."]}}